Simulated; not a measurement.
{"molecule": "LaEt2(NH2)", "what": "The cross section and rate for the ionisation of amidodiethyllanthanum by electrons, with its polarisability, in the gas", "formula": "C4H12LaN", "ligands": {"Et": "ethyl", "NH2": "amido"}, "about": "Each species is calculated as one molecule in vacuum, in its lowest form found. Molecules are chosen to fill series, and some have never been made.", "note": "LaEt2(NH2) has 2 further La–C contacts at a bonding distance (2.91 Å) and 2 further La–H contacts at a bonding distance (2.51 Å).", "series": ["The ions of MEt2(NH2), in the gas", "The ions of La(NH2)X2, in the gas", "The ions of LaEt2X, in the gas", "The ions of LaEt₃₋ₙ(NH2)ₙ, in the gas"], "method": {"structure": "The lowest form found of the neutral, a singlet, from starts that the learned potential OrbMol-v2 proposed. It was relaxed in ωB97X-D3(BJ), in PySCF.", "cross_section": "The binary-encounter-Bethe (BEB) model of Kim and Rudd (Phys. Rev. A 50, 3954), a formula with no fitted constant, on the binding and kinetic energies of Hartree–Fock orbitals from PySCF 2.15.1. Those are in def2-TZVP. The level with the largest share (64%) of the orbital that ωB97X-D3(BJ)'s ion lacks is moved to ωB97M-V's vertical ionisation energy, as is any that lies above that, and the others keep Hartree–Fock's energies, which are often too deep. The rates depend strongly on those levels, so they're rougher than the peak. It's the total over all the ions that a collision gives, but leaves out excitation followed by autoionisation. Orbitals of like energies are listed together. Atoms beyond Ne have that basis uncontracted, and SBKJC core potentials, after Huo and Kim (Chem. Phys. Lett. 319, 576). Ionisation from those cores is left out.", "on_G₀W₀'s_levels": "The same sum, on ωB97X-D3(BJ)'s orbitals in that basis, with their binding energies from PySCF's G₀W₀ (density-fitted, by analytic continuation), and with no level moved. Each estimates a band of the photoelectron spectrum, without spin–orbit coupling, though beyond about 20 eV a real band often breaks up into satellites. Levels that DFT puts deeper than 40 eV only keep DFT's energies, and are marked so. A level's make-up is Löwdin's, in the free atoms' orbitals.", "dipole_and_polarisability": "ωB97M-V without its VV10 term, in PySCF, with all electrons in x2c-TZVPPall and diffuse functions. The polarisability is the electronic part alone, from the dipole in small static fields."}, "checks_against_measurements": ["On 1 measured peak cross section of a transition metal's compound, BEB on Hartree–Fock's levels is off by 0.30 Å² (2.0%), but that is too few to judge. BEB on G₀W₀'s levels is off by 9.7%.", "The rates, and the cross sections away from the peak, aren't checked.", "On 23 measured first photoelectron bands of transition metals' compounds (mostly closed shells), G₀W₀ is off by a mean of 0.25 eV (2.6%) and at most 0.7 eV, which passes the limit of 5% that was set beforehand. Their deeper levels aren't checked.", "On 16 measured polarisabilities (of hydrides, halides, three metallocenes and OsO4), ωB97M-V is off by a mean of 0.31 Å³ (3.6%), which passes the limit of 6% that was set beforehand, as do its trends. It had no case like this one, so this counts as unchecked."], "vertical_ionisation_energy_eV": {"ωB97M-V": 7.57, "PBE0-D3(BJ)": 7.24, "r²SCAN-D4": 7.05, "B2GP-PLYP-D3(BJ)": 7.46, "CCSD(T)": 7.54}, "Hartree–Fock_orbitals_[binding_eV,kinetic_eV,electrons]": [[8.2, 29.3, 2, "moved to the ionisation energy"], [8.4, 29.4, 2], [9.5, 35.5, 2], [12.2, 40.7, 2], [12.8, 27.4, 4], [13.7, 31.0, 4], [15.4, 26.1, 4], [15.9, 33.2, 2], [16.1, 24.0, 4], [21.8, 32.7, 4], [25.8, 31.5, 4], [26.9, 25.9, 2], [27.6, 33.1, 2], [28.4, 27.1, 2], [29.4, 39.4, 2], [47.6, 16.9, 2], [304.8, 436.0, 8], [421.3, 602.0, 2]], "BEB_cross_section_Å²": {"8 eV": 0.115, "10 eV": 1.09, "12 eV": 2.29, "15 eV": 4.47, "20 eV": 8.77, "30 eV": 14.6, "50 eV": 19.4, "70 eV": 20.3, "100 eV": 19.5, "200 eV": 15.2, "500 eV": 8.78, "1000 eV": 5.28}, "its_peak": {"eV": 70, "Å²": 20.3}, "BEB_rate_coefficient_for_Maxwellian_electrons_m³_per_s": {"kT = 2 eV": {"value": 1.2e-15, "with_the_methods'_highest_and_lowest_ionisation_energies": [1.2e-15, 1.5e-15]}, "kT = 3 eV": {"value": 7.1e-15, "with_the_methods'_highest_and_lowest_ionisation_energies": [7.1e-15, 8.1e-15]}, "kT = 5 eV": {"value": 3.6e-14, "with_the_methods'_highest_and_lowest_ionisation_energies": [3.6e-14, 3.8e-14]}, "kT = 10 eV": {"value": 1.6e-13, "with_the_methods'_highest_and_lowest_ionisation_energies": [1.6e-13, 1.6e-13]}}, "on_G₀W₀'s_levels": {"G₀W₀_levels_[binding_eV,kinetic_eV,electrons,make-up]": [[7.6, 29.8, 2, "65% C 2p"], [7.7, 30.4, 2, "63% C 2p"], [8.6, 35.8, 2, "79% N 2p"], [11.0, 42.0, 2, "64% N 2p"], [12.1, 27.8, 4, "50% C 2p, 45% H 1s"], [12.7, 31.6, 4, "72% C 2p, 24% H 1s"], [14.3, 26.7, 4, "58% C 2p, 32% H 1s"], [14.8, 33.7, 2, "56% N 2p, 33% H 1s"], [15.0, 24.5, 4, "62% C 2p, 32% H 1s"], [19.3, 33.6, 4, "37% C 2s, 35% H 1s"], [23.0, 34.4, 2, "43% C 2s, 24% La 5p"], [23.1, 37.1, 2, "28% La 5p, 27% C 2s"], [23.9, 40.2, 2, "27% C 2s, 26% H 1s"], [24.9, 24.4, 4, "80% La 5p"], [25.6, 30.8, 2, "57% La 5p, 23% N 2s"], [42.8, 17.2, 2, "95% La 5s", "DFT's"], [278.9, 435.6, 8, "99% C 1s", "DFT's"], [390.1, 601.4, 2, "100% N 1s", "DFT's"]], "BEB_cross_section_Å²": {"8 eV": 0.185, "10 eV": 1.51, "12 eV": 2.91, "15 eV": 5.71, "20 eV": 10.7, "30 eV": 17.3, "50 eV": 22.3, "70 eV": 23.0, "100 eV": 21.9, "200 eV": 16.9, "500 eV": 9.67, "1000 eV": 5.8}, "its_peak": {"eV": 67, "Å²": 23.0}, "BEB_rate_coefficient_for_Maxwellian_electrons_m³_per_s": {"kT = 2 eV": 1.7e-15, "kT = 3 eV": 9.1e-15, "kT = 5 eV": 4.4e-14, "kT = 10 eV": 1.9e-13}, "agreement": "Its first level, at 7.56 eV, is within 1% of ωB97M-V's vertical ionisation energy. Its peak is 13% above that on Hartree–Fock's levels, and its rate at kT = 3 eV is 28% above theirs."}, "in_ωB97M-V": {"dipole_moment_D": 1.52, "mean_polarisability_Å³": 17.1}, "atoms_in_ωB97X-D3(BJ)_Å": "La 0.000 0.000 0.000; C -0.968 -2.021 1.851; C 0.087 -2.359 0.801; H -0.526 -1.815 2.841; H -1.764 -2.771 1.999; H -1.573 -1.087 1.619; H -0.309 -3.069 0.052; H 0.978 -2.810 1.263; C -2.310 1.015 -1.445; C -1.129 0.394 -2.187; H -2.372 0.728 -0.347; H -2.266 2.117 -1.433; H -3.313 0.732 -1.807; H -0.740 1.077 -2.958; H -1.421 -0.552 -2.680; N 1.529 1.537 0.795; H 1.734 2.452 0.406; H 2.195 1.402 1.549", "run_times": ["ωB97X-D3(BJ) relaxations of a neutral species, with its vibrations, and its single points in four functionals and with spin–orbit coupling, and its ions at that structure, its Hartree–Fock orbitals and its dipole in small fields, in PySCF (18 atoms): 920 s on 8 vCPUs (AMD EPYC).", "ωB97X-D3(BJ) single points of a neutral and its cation, with the neutral's Hartree–Fock orbitals and G0W0 levels, in PySCF (18 atoms): 105 s on 8 vCPUs (Intel Xeon)."]}